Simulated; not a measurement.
{"formula": "Sc6AsP2S3", "space_group": "C2/m", "property": "optical response and colour of a metal", "method": {"name": "r²SCAN", "program": "dft", "known_error": "In our tests on 21 metals, its reflectance near 633 nm missed the measured one by 4 percentage points in the median, but by 19 to 28 in copper, TiN and AuAl₂, and in an earlier test by 38 in VN."}, "notes": ["The spectrum is that of independent particles, without local fields or spin–orbit coupling. The free electrons' damping isn't calculated, but taken as 0.1 eV. The transitions between bands are smeared by 0.1 eV, and their lifetimes, which would smooth peaks and dips, are left out.", "A reflectance is a flat surface's at normal incidence, and the colour is that of its mirror reflection in daylight. They and ε are means over polarisations. The film is free-standing and has that mean ε, and the sunlight is AM1.5G. The sphere is far smaller than the wavelength, and a value for a range is a mean over photon energy. The dip is the lowest clear local minimum from 390 to 750 nm, and its place is only rough.", "The lowest plasmon is taken as the first energy at which ε₁ rises through zero with an ε₂ under 2, or under 5 if that zero is sharp. The strongest peak of energy loss can lie far higher."], "values": {"unscreened_plasma_energy_of_free_electrons_eV": 4.54, "least_unscreened_plasma_energy_over_polarisations_eV": 4.08, "polarisation_of_plasmon_and_onset": "in the direction in which the crystal conducts best", "lowest_plasmon_eV": 1.53, "interband_onset_eV": null, "width_of_clear_window_above_plasmon_eV": 0.0, "reflectance_percent": {"450 nm": 31, "550 nm": 26, "633 nm": 22, "650 nm": 21}, "permittivity_at_633_nm": {"ε1": 4.9, "ε2": 4.2}, "dip_in_reflectance": {"wavelength_nm": 750, "reflectance_percent": 15}, "interband_ε2": {"0.5 eV": 12, "0.75 eV": 5.1, "1 eV": 2.7, "1.25 eV": 1.6, "1.5 eV": 1.7, "2 eV": 4.2, "3 eV": 7.6, "5 eV": 7.3}, "colour_CIELAB": {"L*": 58, "a*": -2, "b*": -7, "C*": 8}, "sunlight_absorbed_by_an_opaque_piece_percent": 54, "daylight_through_a_10_nm_film_percent": 57, "width_of_hyperbolic_range_eV": 0.0, "absorption_of_a_small_sphere_in_water_um2_per_um3": {"400 to 700 nm": 13, "700 to 1350 nm": 20}, "mean_interband_ε2_from_800_to_2500_nm": 3.9}, "structure": {"cell": {"a": 16.331, "b": 3.74, "c": 7.505, "beta": 103.34}, "sites": [["Sc", "4i", 0.1681, 0, 0.0932], ["Sc", "4i", 0.1694, 0, 0.5779], ["Sc", "4i", 0.497, 0, 0.7459], ["As", "2a", 0, 0, 0], ["P", "4i", 0.3331, 0, 0.6659], ["S", "2c", 0, 0, 0.5], ["S", "4i", 0.3341, 0, 0.1662]], "relaxed_in": "r²SCAN", "starting_structure": "a calculated one from the Alexandria database"}, "ground_state": {"method": "r²SCAN", "program": "dft", "energy_above_hull_meV_per_atom": 5, "magnetic_order": "none"}, "notes_on_the_results": {"notes": ["The free electrons' plasma energy is 4.54 eV (4.8 nearly perpendicular to the bc plane, 4.7 along b and 4.1 at 4° from c). The plasmon is given for light polarised in the direction in which the crystal conducts best. With the transitions between bands, the lowest plasmon lies at 1.53 eV, where that polarisation's ε₁ rises through zero and ε₂, with the free electrons' part, is 2.4. With such a loss a zero counts only if its width is under a fifth of its energy, and this one's width is 0.27 eV, which depends on the assumed damping.", "Up to 8 eV, the mean ε₂ of the transitions between bands has a local peak of 8.2 at 5.4 eV. For light polarised in the direction in which the crystal conducts best, the ε₂ of the transitions between bands is already over 1 at 0.3 eV, the lowest energy that is looked at, so no onset is given. It is over 1 at the plasmon, so no clear window, in which it would stay under 1, opens there.", "At 633 nm, depending on the polarisation, the reflectance runs from 21 to 23%, a contrast of 2 points.", "Between 0.5 and 5 eV, a small sphere of it in water absorbs with its most prominent peak at 1.38 eV, where its cross-section for each volume is 71 μm² per μm³ and ε is −3.5 + 1.7i. The sphere's plasmon needs ε₁ near −3.5 and a small ε₂.", "From 5.95 eV to 6.95 eV, ε₁ is negative for one polarisation and positive for another, and that is the widest of several such stretches. But to count as hyperbolic it has to be larger in size than ε₂ in both, and no such range is 0.05 eV wide. Within that stretch it comes nearest at 6.12 eV, where ε is −0.72 + 7.5i at 49° from a and 1.3 + 6.6i at 36° from c."]}, "run_times": {"this_property": ["r²SCAN single point with independent-particle optics (12 atoms, 288 k-points, 152 bands, k·p interpolation between the k-points): 58 s on 16 vCPUs (AMD EPYC)."]}}